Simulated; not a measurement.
{"formula": "Ca5PoSe4", "space_group": "I4/m", "property": "refractive index and optical absorption", "method": {"name": "r²SCAN with spin–orbit coupling, by independent particles, with the shift that would give HSE06's gap without the coupling, and without excitons, local fields or phonons", "program": "dft", "known_error": "In our tests it missed 15 measured gaps of compounds of Tl, Pb or Bi by 0.4 eV on average, mostly too low, and eight refractive indices were 4% too high."}, "notes": ["Each transition is smeared by 0.1 eV, which limits how well an onset is placed.", "The remaining notes are on the crystal's structure and ground state.", "Nearly all the compounds of Po from which the hull is built are copies of like elements' compounds, so a missing competing phase is likelier than usual.", "Without spin–orbit coupling, the gap in r²SCAN+rVV10 of a compound of Pb, Bi or Po can be far wider than the real one, as it is in PbTe and Bi₂Te₃.", "With spin–orbit coupling a gap in r²SCAN+rVV10 is usually too narrow, so it needn't be nearer the real one than the gap without."], "values": {"refractive_index_at_long_wavelengths": 2.33, "electronic_permittivity": 5.43, "refractive_index_at_589_nm": 2.48, "birefringence_at_long_wavelengths": 0.001, "birefringence_at_589_nm": 0.003, "abbe_number": null, "onset_of_direct_absorption_at_1_per_μm_eV": 2.86, "onset_above_band_gap_eV": 0.56, "onset_of_direct_absorption_at_10_per_μm_eV": 3.72, "direct_absorption_at_589_nm_per_μm": 0, "efficiency_of_an_ideal_solar_cell_0.5_μm_thick_by_direct_absorption_percent": 5.5}, "structure": {"cell": {"a": 9.529, "c": 6.056}, "sites": [["Ca", "2a", 0, 0, 0], ["Ca", "8h", 0.1866, 0.3935, 0], ["Po", "2b", 0, 0, 0.5], ["Se", "8h", 0.1034, 0.6986, 0]], "relaxed_in": "r²SCAN+rVV10", "starting_structure": "a guess, made by putting other elements into another crystal's structure, with its cell estimated from like compounds, by learned potentials and a fit to DFT's volumes"}, "ground_state": {"method": "r²SCAN+rVV10", "program": "dft", "energy_above_hull_meV_per_atom": 36, "magnetic_order": "none"}, "notes_on_the_results": {"notes": ["Every transition is moved up by 0.45 eV, which without the coupling would make the least direct gap 3.15 eV, as in HSE06. The coupling narrows r²SCAN's least direct gap by 0.45 eV, to 2.26 eV, which the shift makes 2.71 eV. It narrows r²SCAN's band gap by 0.38 eV, and the same change turns the 2.68 eV in HSE06 into 2.30 eV.", "Some polarisation reaches 1 per μm at 2.79 eV, and at 2.99 eV all of them do, a spread of 0.19 eV. By axis, it is first reached at 2.79 eV across c and 2.99 eV along c.", "Up to 10 eV, the mean ε₂, smoothed by 0.1 eV, has a peak of 8.1 at 6.0 eV.", "The mean index rises by 0.1392 from 656 to 486 nm, for an Abbe number of 10.6, which doesn't count, since the crystal absorbs at or near those wavelengths.", "Sunlight (AM1.5G) offers 9.0 mA/cm² above the band gap of 2.30 eV, of which a film 500 nm thick on a mirror, with no reflection at its front, absorbs 3.0 by direct transitions. With only the radiative loss of a perfect absorber with that gap, a film's efficiency would be 5.5%. With so indirect a gap a real film also absorbs with a phonon's help, as silicon does, and could be far more efficient.", "Without the coupling, by the same functional and shift, absorption would reach 1 per μm at 3.27 eV, which is 0.59 eV above its band gap of 2.68 eV; the spread between polarisations would be 0.31 eV; the index at 589 nm would be 2.45; the Abbe number would be 13.0; a film's efficiency would be 2.0%."]}, "run_times": {"this_property": ["r²SCAN single point, 2 runs (10 atoms): 9 s (32 k-points) and 52 s (160 k-points) on 4 vCPUs (Intel Xeon).", "r²SCAN single point with band energies, 5 runs (10 atoms, 32 k-points): from 13 s (bands at 7 k-points) to 46 s (bands at 45 k-points) on 4 vCPUs (Intel Xeon), summing to 2.7 min.", "HSE06 single point with band energies (10 atoms, 45 k-points, bands at 3 k-points): 27 s on 16 vCPUs (Intel Xeon).", "r²SCAN+SOC single point with band energies (10 atoms, 32 k-points, with a search for the band edges over many further k-points): 3.0 min on 16 vCPUs (Intel Xeon).", "r²SCAN+SOC single point with independent-particle optics (10 atoms, 5×5×5 k-mesh, 15×15×15 k-mesh for the optics, 150 empty bands): 19 min on 32 vCPUs (AMD EPYC).", "r²SCAN single point with independent-particle optics (10 atoms, 5×5×5 k-mesh, 15×15×15 k-mesh for the optics, 75 empty bands): 4.2 min on 16 vCPUs (Intel Xeon).", "r²SCAN single point with independent-particle optics (10 atoms, 81 k-points, 75 empty bands, k·p interpolation between the k-points): 9.6 min on 4 vCPUs (Intel Xeon).", "Together these used 13 vCPU-hours."]}}